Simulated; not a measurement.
{"formula": "C6H6N4O3Pb", "space_group": "P-1", "property": "point defect", "of": {"defect": "C vacancy", "site": ["C", "2i", 0.1636, 0.9075, 0.6363]}, "method": {"name": "HSE06 supercell at one k-point, with the atoms held where r²SCAN+rVV10 left them after a search in PBEsol, and corrected for its size", "program": "VASP 6.6.1, with our DFT code for the band gap and the permittivities, and pydefect 0.10.1 for the correction"}, "notes": ["VASP then ran HSE06 on one of the defect's structures and on the perfect cell, with the atoms held. Those are the states that were stable in r²SCAN or might become so, and the hybrid hasn't tested any other charge. The valence-band top is the perfect cell's highest level, moved by r²SCAN's step from its k-point to the true top, and the gap of 3.6 eV is HSE06's by our DFT code. These values leave out spin–orbit coupling, which hardly changes the ground state's gap.", "Only the nearest neighbours are listed, so longer bonds may be left out.", "In such a compound of Pb, HSE06's gap may be too wide as well as too narrow, and the levels' depths err with it.", "The remaining notes are on the crystal's structure and ground state.", "r²SCAN makes azides too stable beside N₂. So an azide can seem stable though the real one would release energy by giving off N₂.", "The gap in r²SCAN+rVV10 is typically 20 to 30% too narrow, by our tests."], "caution": "Some of these results are doubtful; see the notes after them.", "structure": {"cell": {"a": 6.864, "b": 7.92, "c": 8.559, "alpha": 87.19, "beta": 70.17, "gamma": 69.75}, "sites": [["Pb", "2i", 0.0627, 0.4114, 0.2236], ["C", "2i", 0.1636, 0.9075, 0.6363], ["C", "2i", 0.1626, 0.2216, 0.6051], ["C", "2i", 0.2291, 0.0339, 0.5339], ["C", "2i", 0.3257, 0.6893, 0.4183], ["C", "2i", 0.3478, 0.9822, 0.3655], ["C", "2i", 0.3972, 0.807, 0.3069], ["O", "2i", 0.0701, 0.2532, 0.7622], ["O", "2i", 0.1926, 0.343, 0.51], ["O", "2i", 0.2069, 0.1053, 0.017], ["N", "2i", 0.2088, 0.7389, 0.58], ["N", "2i", 0.21, 0.5351, 0.9174], ["N", "2i", 0.3157, 0.6284, 0.9093], ["N", "2i", 0.4226, 0.7165, 0.9025], ["H", "2i", 0.0662, 0.9442, 0.7672], ["H", "2i", 0.1612, 0.1453, 0.9207], ["H", "2i", 0.2842, 0.9754, -0.0049], ["H", "2i", 0.3615, 0.5504, 0.379], ["H", "2i", 0.4036, 0.0774, 0.283], ["H", "2i", 0.4917, 0.7609, 0.1775]], "relaxed_in": "r²SCAN+rVV10", "starting_structure": "a measured one from the Crystallography Open Database"}, "values": {"host_band_gap_eV": 3.6, "stable_charges": [0], "transition_levels": []}, "ground_state": {"method": "r²SCAN+rVV10", "program": "our DFT code", "energy_above_hull_meV_per_atom": 235, "magnetic_order": "none"}, "notes_on_the_results": {"notes": ["Charges from +2 to −2 were calculated, in a supercell of 120 atoms whose images lie 10.6 Å apart. There, at one mean-value k-point, away from Γ, VASP relaxed ten defect structures with PBEsol, and then, with r²SCAN+rVV10, the best at each charge that the defect held. A relaxation stops, often at its first step in the second functional, once it is predicted to gain under 4 meV more in the first or 8 meV in the second, and that gain is counted. One that runs out of steps may have up to 50 meV left. The size correction (after Kumagai and Oba) uses a static permittivity of 6.1 to 11.1 by axis. Of three sites it is on the one that is lowest at a charge of 0, by 0.92 and 3.55 eV in PBEsol. Its other charges were started only there, and on another site its levels may differ. Of the six sites that C has, only three were calculated.", "The defect is neutral at every Fermi level, with no level found in the gap. No positive state was found to be stable in the gap. No negative state was found to be stable in the gap.", "Counting from the valence-band top, the study from r²SCAN+rVV10's energies, in the same gap, has no level in the gap.", "At a charge of 0, one H atom nearby moves 1.4 Å towards the site, and then has 1 C at 1.08 Å, and 3 atoms have between them formed 1 H–N bond of 1.02 Å and 1 C–N bond of 1.38 Å."], "on_the_method": {"known_error": "This sort of defect wasn't checked systematically, but donors' levels deeper than 0.1 eV were 0.3 eV from measured ones on average, and anion vacancies' 0.5 eV."}}, "run_times": {"this_property": ["Our DFT code, r²SCAN single point, 2 runs (40 atoms): 8 s (36 k-points) and 19 s (120 k-points) on 16 vCPUs (AMD EPYC).", "Our DFT code, r²SCAN single point with band energies, 4 runs (40 atoms): from 12 s (36 k-points, bands at 30 k-points) to 23 s (60 k-points, bands at 4 k-points) on 16 vCPUs (AMD EPYC), summing to 77 s.", "Our DFT code, HSE06 single point with band energies (40 atoms, 36 k-points, bands at 3 k-points): 2.5 min on 32 vCPUs (Intel Xeon).", "Our DFT code, r²SCAN DFPT Γ-point phonons, permittivity and Born charges with their ground state (40 atoms, 48 k-points, further k-points of its own for the field's response): 4.3 min on 16 vCPUs (Intel Xeon).", "pydefect, finite-size charge corrections, 9 runs: 2 to 5 s each on 4 vCPUs, summing to 26 s.", "Its runs, timed or not, include those on the perfect crystal, and the semilocal search for the defect's structures."]}}